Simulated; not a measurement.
{"formula": "Rb2SnCl6", "space_group": "Fm-3m", "property": "Seebeck coefficient against doping and temperature", "of": {"carriers": "holes"}, "method": {"name": "Boltzmann equation at a constant relaxation time, on r²SCAN's bands with spin–orbit coupling and without rVV10", "program": "The DFT code and BoltzTraP2 26.3.1", "known_error": "In our only tests with gaps over 1 eV in r²SCAN, on three oxides and TiCoSb, whose gaps reach 2.2 eV, it fell short of all 14 measured coefficients, typically by a third."}, "notes": ["BoltzTraP2 interpolated the bands from 57 k-points that symmetry leaves distinct, and misses further points near the edges by about 1 meV.", "Each mass is that of one parabolic band with as many holes and the same conductivity or Seebeck coefficient.", "While one sign of carrier conducts, the coefficient depends on how the relaxation time changes with energy, and not on its length. The second set of values has scattering in proportion to the density of states, which in doped crystals missed measurements by more, nearly always falling short, and sometimes had the wrong sign.", "Doping only moves the Fermi level in the static crystal's bands, which is crude at 10²¹ per cm³. Phonon drag and polarons are left out, and whether the crystal can be so doped or so heated isn't calculated.", "The remaining notes are on the crystal's structure and ground state.", "The gap of a halide in r²SCAN+rVV10 is typically 25 to 35% too narrow, by our tests."], "caution": "Some of these results are doubtful; see the notes after them.", "values": {"net_doping_per_cm3": [1e+18, 1e+19, 1e+20, 1e+21], "seebeck_coefficient_microvolt_per_K": {"300 K": [721, 523, 327, 141], "600 K": [791, 592, 394, 198], "900 K": [826, 628, 430, 232]}, "seebeck_coefficient_with_scattering_by_density_of_states_microvolt_per_K": {"300 K": [650, 453, 264, 115], "600 K": [753, 554, 357, 169], "900 K": [797, 599, 401, 206]}, "conductivity_over_relaxation_time_1e18_per_ohm_m_s": {"300 K": [0.014, 0.14, 1.4, 13], "600 K": [0.012, 0.12, 1.2, 11], "900 K": [0.01, 0.1, 1.0, 9.7]}, "fermi_level_below_the_valence_band_top_eV": {"300 K": [-0.15, -0.09, -0.02, 0.05], "600 K": [-0.35, -0.23, -0.11, 0.02], "900 K": [-0.58, -0.4, -0.22, -0.03]}, "conductivity_mass_in_electron_masses": {"300 K": [2.1, 2.1, 2.1, 2.2], "600 K": [2.4, 2.4, 2.4, 2.5], "900 K": [2.8, 2.8, 2.8, 2.9]}, "seebeck_mass_in_electron_masses": {"300 K": [5.8, 5.8, 5.9, 5.6], "600 K": [5.0, 5.0, 5.0, 4.7], "900 K": [4.4, 4.4, 4.4, 4.2]}, "highest_power_factor_over_relaxation_time_1e10_W_per_m_K2_s": {"300 K": 26, "600 K": 44, "900 K": 52}, "doping_at_that_power_factor_per_cm3": {"300 K": 8e+20, "600 K": 1e+21, "900 K": 1e+21}, "seebeck_coefficient_at_that_power_factor_microvolt_per_K": {"300 K": 162, "600 K": 198, "900 K": 232}, "gap_of_these_bands_eV": 2.94}, "structure": {"cell": {"a": 10.018}, "sites": [["Rb", "8c", 0.25, 0.25, 0.25], ["Sn", "4a", 0, 0, 0], ["Cl", "24e", 0.2438, 0, 0]], "relaxed_in": "r²SCAN+rVV10", "starting_structure": "a measured one from the Crystallography Open Database"}, "ground_state": {"method": "r²SCAN+rVV10", "program": "dft", "energy_above_hull_meV_per_atom": 0, "magnetic_order": "none"}, "notes_on_the_results": {"notes": ["The bands have a gap of 2.94 eV, against a gap of 2.96 eV without spin–orbit coupling.", "Within 0.3 eV of their top, the valence bands have maxima at Γ (one valley, shared by 2 bands) and at Γ (one valley, 0.07 eV lower).", "The highest power factor is sought among the dopings of 10¹⁷ to 10²¹ per cm³ that give the coefficient the carriers' own sign, and leave the Fermi level within 0.5 eV of the gap. At 600 and 900 K it is still rising at one of those limits."]}, "run_times": {"this_property": ["r²SCAN single point, 2 runs (9 atoms): 7 s (6×6×6 k-mesh) and 8 s (4×4×4 k-mesh) on 4 vCPUs (AMD EPYC).", "r²SCAN single point with band energies, 2 runs (9 atoms, 4×4×4 k-mesh): 6 s (bands at 2 k-points) and 9 s (bands at 20 k-points) on 4 vCPUs (AMD EPYC).", "r²SCAN+SOC single point with band energies, 2 runs (9 atoms, 4×4×4 k-mesh): 9 s (bands at 16 k-points) and 15 s (bands at 62 k-points) on 16 vCPUs (AMD EPYC).", "r²SCAN+SOC single point with band energies (9 atoms, 4×4×4 k-mesh, bands at 7 k-points): 13 s on 4 vCPUs (AMD EPYC).", "BoltzTraP2, band interpolation and Boltzmann transport (9 atoms, 12 bands, 57 irreducible k-points): 5 s on 4 vCPUs (AMD EPYC).", "BoltzTraP2, band interpolation and search for valleys (9 atoms, 12 bands, 57 irreducible k-points): 2 s on 4 vCPUs (AMD EPYC).", "Together these used 9.7 vCPU-minutes."]}}